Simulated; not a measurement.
{"formula": "ZnNi2O4", "space_group": "I4_1/a", "property": "surface energy and work function", "of": {"face": "(1 0 1)", "termination": "half a plane of Ni, with Zn at 0.59 Å beneath it as cut"}, "method": {"name": "r²SCAN on a slab", "program": "dft", "known_error": "In our r²SCAN tests on four faces of Fe and Ni, work functions were 0.25 to 1.0 eV too low, and Fe's mean surface energy matched measurement; other magnets' are untested."}, "notes": ["The slab was started in the crystal's magnetic order, and no other was tried at the face.", "The surface stress is rough: in our test on one face of a metal, it went from 0.8 to 1.9 N/m with the mesh and the thickness.", "The moments are sizes, for each element's outermost atoms, however deep those lie. Each is within a sphere whose radius is about 0.4 of its atom's shortest bond, so a change in that bond at the face changes the value by that alone.", "The cut leaves half of one plane on each side, and a face that ends in a whole plane can have very different values.", "The cut breaks 10.4 Ni–O (1.88 to 2.08 Å) and 6.9 Zn–O (1.95 Å) bonds per nm², for the two new faces together.", "The slab's atoms weren't shaken in DFT, so any distortion that orders the orbitals at the face may have been missed. In our tests with a U on six faces whose ions have a choice of orbitals, shaking lowered two surface energies, by 12 and 23%.", "The slab is bare and stoichiometric. A learned potential (PET-OMat) chose its cut and starting positions, from which r²SCAN relaxed it. A reconstruction may have been missed, and no other thickness was tried.", "The remaining notes are on the crystal's structure and ground state.", "r²SCAN can choose the wrong magnetic order, or give one to a crystal that really has none."], "caution": "Some of these results are doubtful; see the notes after them.", "structure": {"origin_choice": 2, "cell": {"a": 5.843, "c": 8.01}, "sites": [["Zn", "4a", 0, 0.25, 0.125], ["Ni", "8d", 0, 0, 0.5], ["O", "16f", 0.0228, 0.0231, 0.7349]], "relaxed_in": "r²SCAN", "starting_structure": "a calculated one from the Materials Project", "slab": {"atoms": 84, "thickness_A": 14.2, "surface_cell": {"a": 5.84, "b": 9.91, "gamma": 90.0}}}, "values": {"surface_energy_J_per_m2": 1.48, "work_function_eV": 4.29, "tensile_surface_stress_averaged_over_directions_N_per_m": -0.5, "outer_atoms_move_out_from_slab_middle_A": {"Ni": -0.04}, "moment_within_spheres_of_topmost_atoms_μB": {"Ni": 1.44}, "their_moment_within_spheres_in_the_crystal_μB": {"Ni": 0.86}}, "ground_state": {"method": "r²SCAN", "program": "dft", "energy_above_hull_meV_per_atom": 0, "magnetic_order": "ferromagnetic"}, "notes_on_the_results": {"notes": ["In r²SCAN+U (U = 2.4 eV on Ni) the crystal has a gap of 0.19 eV. Here it's relaxed and cut without the U, which our slabs keep only for closed shells, or for magnets with a clear gap. The slab's d or f electrons may still have settled in other orbitals than the crystal's, which isn't checked directly.", "Another cut of this face gives 1.6 J/m², as the mean of its two sides.", "The remaining notes are on the crystal's structure and ground state.", "The gap depends on the magnetic order: on the k-points of the final runs in r²SCAN, an order with opposed spins at +5.5 meV per Ni has a gap about 0.4 eV wider than the given order's.", "Without a U, the gap in r²SCAN of a compound with moments on an open d shell can be several times too narrow."]}, "run_times": {"this_property": ["The learned potential PET-OMat, first guess at the structure, which DFT may not use (14 atoms): 10 s on 4 vCPUs (AMD EPYC).", "The learned potential PET-OMat, screening and relaxations of candidate slabs, 4 runs: from 95 s (at most 194 atoms, 1 face) to 4.6 min (at most 96 atoms, 12 faces) on 16 vCPUs (AMD EPYC), summing to 11 min.", "r²SCAN relaxation in a fixed cell, 6 runs (spin-polarised, cell with vacuum): from 2.1 min (42 atoms, 49 k-points, 6 steps) to 18 min (84 atoms, 28 k-points, 14 steps) on 16 vCPUs (AMD EPYC), summing to 37 min.", "r²SCAN single point, 12 runs (spin-polarised): from 79 s (14 atoms, 1,400 k-points) to 7.8 min (84 atoms, 50 k-points, cell with vacuum) on 16 vCPUs (AMD EPYC), summing to 41 min.", "r²SCAN single point with band energies (84 atoms, 49 k-points, bands at 16 k-points, spin-polarised, cell with vacuum): 6.5 min on 16 vCPUs (AMD EPYC).", "Together these used 26 vCPU-hours.", "These runs were for 6 cuts of its faces together."]}}